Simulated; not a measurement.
{"formula": "Ag6Au2In", "space_group": "C2/c", "property": "electric field gradients and quadrupole couplings", "method": {"name": "r²SCAN", "program": "dft", "known_error": "These runs use's own PAW data, which differ from the ground state's."}, "notes": ["The gradients are for atoms at rest. Vzz is the tensor's principal value of largest size. A coupling is the size of eQVzz/h, for the isotope's tabulated quadrupole moment Q (Stone, IAEA, INDC(NDS)-0833, 2021). A site's number counts its element's sites in the structure's order.", "Spin–orbit coupling is left out, which can move the gradients at and beside Au and In. In our tests it moved some heavy elements' by next to nothing, and Bi's in Bi₂Se₃ by over half."], "caution": "Some of these results are doubtful; see the notes after them.", "structure": {"cell": {"a": 10.668, "b": 9.903, "c": 7.575, "beta": 125.95}, "sites": [["Ag", "8f", 0.0473, 0.1276, 0.4702], ["Ag", "8f", 0.1072, 0.3971, 0.192], ["Ag", "8f", 0.2292, 0.3567, 0.6331], ["Au", "8f", 0.1781, 0.1089, 0.9279], ["In", "4e", 0, 0.6547, 0.25]], "relaxed_in": "r²SCAN", "starting_structure": "a calculated one from the Alexandria database"}, "values": {"sites": {"Ag1": {"Vzz_1e21_V_per_m2": -1.69, "asymmetry": 0.42}, "Ag2": {"Vzz_1e21_V_per_m2": 2.21, "asymmetry": 0.53}, "Ag3": {"Vzz_1e21_V_per_m2": 1.33, "asymmetry": 0.55}, "Au": {"Vzz_1e21_V_per_m2": -1.27, "asymmetry": 0.15, "Vzz_axis": "at 75° to its shortest bond (to In)", "isotope": "197Au", "quadrupole_coupling_size_MHz": 16.7, "highest_NQR_line_MHz": 8.4}, "In": {"Vzz_1e21_V_per_m2": -3.88, "asymmetry": 0.98, "isotope": "115In", "quadrupole_coupling_size_MHz": 72.4, "highest_NQR_line_MHz": 11.1}}}, "ground_state": {"method": "r²SCAN", "program": "dft", "energy_above_hull_meV_per_atom": 49, "magnetic_order": "none"}, "notes_on_the_results": {"notes": ["At Au, a coarser mesh of k-points changes the gradient by 19%.", "Among the atoms of Au, Vzz lies along 2 different directions.", "By Löwdin's projections in the DFT code, Au's d orbitals hold 9.76 electrons, and dxy + dx²−y² − (dxz + dyz)/2 − dz² is +0.01, with z along the axis of Vzz. These counts move charge from anions to cations, so they compare only between sites with like neighbours, and to about 0.03 electron. A positive imbalance makes Vzz more positive, but uneven p orbitals, which aren't counted, often outweigh it.", "The gradient at Au is less sure than the known error says. Those of linear gold(I) were 11 to 38% too small, and those of square-planar gold(III) up to 1.9 mm/s off, most of all where the measured one is near zero.", "At Ag1, Ag2, Ag3 and In, a coarser mesh of k-points may change the gradient by up to a quarter, or by 0.04 × 10²¹ V/m² where it is small.", "Where the asymmetry is near 1, Vzz's sign and axis say little."]}, "run_times": {"this_property": ["r²SCAN single point with electric field gradients (18 atoms, 600 k-points): 80 s on 16 vCPUs (Intel Xeon).", "r²SCAN single point with electric field gradients on a coarser k-mesh as a check (18 atoms, 294 k-points): 30 s on 16 vCPUs (Intel Xeon).", "r²SCAN single point (18 atoms, 294 k-points): 63 s on 16 vCPUs (Intel Xeon).", "Together these used 46 vCPU-minutes."]}}